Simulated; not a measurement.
{"formula": "InTe", "space_group": "R3m", "property": "Raman spectrum", "method": {"name": "harmonic modes at Γ, from force constants by displacements in r²SCAN+rVV10, and Born charges and Raman tensors by perturbation theory in r²SCAN, with Placzek's formula for a powder's areas at 532 nm and 300 K, off resonance", "program": "The DFT code, with our own scripts for the modes, their symmetries and their areas", "known_error": "In our tests on 40 insulators, half of 110 measured Raman lines were met within 1.4%, and nine in ten within 7%; the line of largest area was the one that is measured strongest in 8 of 10 crystals (whose spectra we took from memory), and no efficiency was set against a measured one."}, "notes": ["Strongest means of largest area. Widths aren't calculated, and a narrow line may stand taller.", "Only a few kinds of bond are examined in naming a mode's motion, so it may also stretch others.", "Polar modes are given at their transverse frequencies, with only the Raman area that is scattered within about 15 cm⁻¹ of those. Their longitudinal and oblique waves scatter at other frequencies, and are left out of the lines, the total and the shares.", "The values leave out spin–orbit coupling.", "The remaining notes are on the crystal's structure and ground state.", "Without spin–orbit coupling, a narrow gap in r²SCAN+rVV10 of a compound of Sb, Te, Hg or Tl can be too wide as well as too narrow."], "caution": "Some of these results are doubtful; see the notes after them.", "values": {"lines_allowed_by_symmetry": 6, "strongest_line_cm-1": 91, "strongest_line_percent_of_area": 94, "strongest_line_efficiency_1e-9_per_cm_per_sr": 22000, "total_efficiency_1e-9_per_cm_per_sr": 24000, "lines": [{"frequency_cm-1": 34, "symmetry": "E", "area_percent_of_strongest": null, "kinetic_energy_and_motion": "In 51%, Te 49%"}, {"frequency_cm-1": 91, "symmetry": "A1", "area_percent_of_strongest": 100, "kinetic_energy_and_motion": "Te 86%"}, {"frequency_cm-1": 141, "symmetry": "E", "area_percent_of_strongest": 4, "kinetic_energy_and_motion": "Te 50%, In 50%; stretches In–Te"}, {"frequency_cm-1": 144, "symmetry": "E", "area_percent_of_strongest": "<1", "kinetic_energy_and_motion": "In 52%, Te 48%; stretches In–Te"}, {"frequency_cm-1": 156, "symmetry": "A1", "area_percent_of_strongest": "<1", "kinetic_energy_and_motion": "In 53%, Te 47%"}, {"frequency_cm-1": 206, "symmetry": "A1", "area_percent_of_strongest": 3, "kinetic_energy_and_motion": "In 86%"}], "optical_modes_by_where_symmetry_allows_them": {"Raman and infrared": "3A1 + 3E"}, "mean_electronic_permittivity": 8.56}, "structure": {"cell": {"a": 4.312, "c": 26.659}, "sites": [["In", "3a", 0, 0, 0], ["In", "3a", 0, 0, 0.1042], ["Te", "3a", 0, 0, 0.2816], ["Te", "3a", 0, 0, 0.4894]], "relaxed_in": "r²SCAN+rVV10", "starting_structure": "a calculated one from the Open Quantum Materials Database"}, "ground_state": {"method": "r²SCAN+rVV10", "program": "dft", "energy_above_hull_meV_per_atom": 0, "magnetic_order": "none"}, "notes_on_the_results": {"notes": ["Its lines under 50 cm⁻¹ aren't counted among the strongest, in the shares or in the efficiencies. They lie close to the laser's own line, and their areas go nearly as the inverse square of an unsure frequency. As calculated, and in percent of the strongest line above 50 cm⁻¹, the area is 42 at 34 cm⁻¹.", "In the vibration at 91 cm⁻¹, with the largest move of an atom taken as 0.1 Å, the first-order changes of length include +0.09 Å for In–In (2.78 Å long) and +0.03 Å for In–Te (2.85 Å long).", "For the three strongest lines above 50 cm⁻¹, the sites with at least 15% of the kinetic energy are: Te2 (44%) and Te1 (42%) in the A1 line at 91 cm⁻¹; In2 (35%), Te2 (35%) and Te1 (15%) in the E line at 141 cm⁻¹; In1 (43%) and In2 (43%) in the A1 line at 206 cm⁻¹. An element's sites are numbered in the structure's order.", "With a least direct gap of only 0.75 eV in r²SCAN+rVV10, the Raman strengths are rough, and in our test a gap of 1.2 eV gave ZnO the wrong strongest line. They grow fast as a gap narrows, so any error in the gap shows in them, and a laser of 2.33 eV that is near the real gap, or above it, gives other strengths, by resonance.", "A separate calculation of its harmonic spectrum, by frozen waves, found no imaginary mode at its own wavevectors."]}, "run_times": {"this_property": ["r²SCAN+rVV10 finite-difference Γ-point phonons with their ground state (4 atoms, 338 k-points): 25 s on 16 vCPUs (AMD EPYC).", "r²SCAN DFPT permittivity and Born charges with their ground state (4 atoms, 338 k-points, further k-points of its own for the field's response): 33 s on 16 vCPUs (AMD EPYC).", "r²SCAN DFPT Raman tensors and χ⁽²⁾ with their ground state (4 atoms, 81 k-points, 864-point k-mesh for the density and further k-points of its own for the field's response): 2.1 min on 16 vCPUs (AMD EPYC).", "Together these used 49 vCPU-minutes."]}}